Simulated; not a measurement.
{"formula": "Y3BiSe2", "space_group": "P-3m1", "property": "Bader charges", "method": {"name": "r²SCAN+rVV10, with Bader's analysis of the density", "program": "our DFT code", "known_error": "In our tests on over 100 crystals, our DFT code's and VASP's mean charges of an element differed by 0.01 e in the median, and by about 0.3 e at most, in perchlorates, where our DFT code's match a calculation with all the electrons."}, "notes": ["A Bader charge is not an oxidation state: in a salt it's usually smaller, and in an alloy it also counts how the atoms share the space.", "Our own script averages the atoms' charges, and gives any maximum of the density on a bond between two like atoms of a non-metal or metalloid to those atoms.", "Electrons between the atoms, as in an electride, count as an atom's unless the density has a maximum there.", "The values leave out spin–orbit coupling."], "structure": {"cell": {"a": 4.205, "c": 10.174}, "sites": [["Y", "1a", 0, 0, 0], ["Y", "2d", "1/3", "2/3", 0.3136], ["Bi", "1b", 0, 0, 0.5], ["Se", "2d", "1/3", "2/3", 0.8429]], "relaxed_in": "r²SCAN+rVV10", "starting_structure": "a calculated one from the Open Quantum Materials Database"}, "values": {"mean_charges_e": {"Y": 1.68, "Bi": -1.71, "Se": -1.67}, "mean_basin_volumes_Å3": {"Y": 16.6, "Bi": 41.2, "Se": 32.4}}, "ground_state": {"method": "r²SCAN+rVV10", "program": "our DFT code", "energy_above_hull_meV_per_atom": 22, "magnetic_order": "none"}, "run_times": {"this_property": ["Our DFT code, r²SCAN+rVV10 single point with Bader charges (6 atoms, 576 k-points): 17 s on 4 vCPUs (AMD EPYC)."]}}